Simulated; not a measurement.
{"formula": "Y6Ir5Zn", "space_group": "Immm", "property": "relaxed structure and formation energy", "method": {"name": "r²SCAN", "program": "our DFT code", "known_error": "On alloys and other crystals with few anions or none in our tests, it missed measured formation enthalpies by 0.05 eV per atom and volumes by 1.5% on average. Its competing phases and elements may have used any of our builds. Put on one zero, their energies agreed within 0.13 meV per atom in nine of ten, but about one magnetic run in fifty ended in another state."}, "notes": ["A learned potential took the relaxation's first steps, and DFT finished it. No distortion of lower symmetry was looked for, except any that an order of spins or orbitals brings, so the crystal may be unstable against one.", "The values with spin–orbit coupling rest on a further run, with no atom moved. All the others leave it out. In our tests on six compounds, our DFT code and VASP differed by 0.01 eV per atom on average in the coupling's effect on the formation energy.", "The hull is built from a list of measured and predicted phases of these elements, in the same method. Most of those were relaxed by a learned potential and then loosely by DFT, which in a few left the potential's cell as it was.", "In our tests the cohesive energies of 22 transition metals missed by 0.4 eV per atom on average, and a compound carries its elements' errors in proportion.", "The states at the Fermi level are averaged over about 0.1 eV.", "A label such as Y1 counts that element's sites, in the structure's order.", "The formation energy is relative to hcp Y (ferromagnetic in r²SCAN, unlike the real metal; the moments lower that metal by about 40 meV per Y atom), fcc Ir and hcp Zn.", "Our list of phases has no other structure of this formula, so none was compared."], "structure": {"cell": {"a": 4.87, "b": 6.814, "c": 14.653}, "sites": [["Y", "4g", 0, 0.2442, 0], ["Y", "8l", 0, 0.2527, 0.3309], ["Ir", "2b", 0, 0.5, 0.5], ["Ir", "4i", 0, 0, 0.167], ["Ir", "4j", 0.5, 0, 0.3359], ["Zn", "2c", 0.5, 0.5, 0]], "relaxed_in": "r²SCAN", "before_relaxation": {"source": "a calculated one from the Alexandria database", "space_group": "Immm", "cell": {"a": 4.897, "b": 6.87, "c": 14.742}, "sites": [["Y", "4g", 0, 0.2436, 0], ["Y", "8l", 0, 0.253, 0.3307], ["Ir", "2b", 0, 0.5, 0.5], ["Ir", "4i", 0, 0, 0.1671], ["Ir", "4j", 0.5, 0, 0.3362], ["Zn", "2c", 0.5, 0.5, 0]]}}, "values": {"formation_energy_eV_per_atom": -0.803, "energy_above_hull_meV_per_atom": 49, "cohesive_energy_eV_per_atom": 5.95, "band_gap_eV": 0.0, "states_at_fermi_level_per_eV_per_atom": 0.46, "unenhanced_sommerfeld_coefficient_mJ_per_K2_per_mol_of_atoms": 1.08, "density_g_per_cm3": 10.65, "volume_Å3_per_atom": 20.26, "magnetic_order": "none", "formation_energy_with_spin_orbit_eV_per_atom": -0.783, "band_gap_with_spin_orbit_eV": 0.0, "states_at_fermi_level_with_spin_orbit_per_eV_per_atom": 0.43, "dimensions_of_bonding": 3, "is_polar": false, "nearest_neighbours_Å": {"Y–Ir": 2.95, "Y–Zn": 2.99}, "neighbours": {"Y1": "6 Ir (2 at 2.95, 2 at 2.96 and 2 at 2.97 Å), 2 Zn at 2.99 Å and 6 Y (1 at 3.33, 4 at 3.47 and 1 at 3.49 Å)", "Y2": "7 Ir at 2.96 to 3.00 Å, 1 Zn at 3.02 Å and 6 Y at 3.37 to 3.47 Å", "Ir1": "8 Y (4 at 2.95 and 4 at 3.00 Å), 2 Zn at 3.41 Å and 4 Ir at 3.45 Å", "Ir2": "8 Y at 2.96 Å and 6 Ir (2 at 3.41, 2 at 3.45 and 2 at 3.47 Å)", "Ir3": "8 Y (4 at 2.97 and 4 at 2.98 Å), 4 Ir (2 at 3.41 and 2 at 3.47 Å) and 2 Zn at 3.42 Å", "Zn": "8 Y (4 at 2.99 and 4 at 3.02 Å) and 6 Ir (2 at 3.41 and 4 at 3.42 Å)"}, "lowest_mixture_of_other_formulas": [{"formula": "Y4Ir3", "space_group": "R-3m", "share_of_atoms": 0.583, "formation_energy_eV_per_atom": -0.859, "structure_is_from": "Alexandria"}, {"formula": "Y2Ir2Zn", "space_group": "Immm", "share_of_atoms": 0.417, "formation_energy_eV_per_atom": -0.843, "structure_is_from": "OQMD"}], "energy_above_that_mixture_meV_per_atom": 49}, "notes_on_the_results": {"notes": ["No lower state came from starting with parallel or opposed spins. The first, coarse run had moments, which died in the relaxation."]}, "run_times": {"relaxation_and_ground_state": ["The learned potential PET-MAD, first guess at the structure, which DFT may not use (12 atoms): 12 s on 4 vCPUs (AMD EPYC).", "Our DFT code, r²SCAN single point, 10 runs (12 atoms): from 16 s (144 k-points, light settings) to 67 s (144 k-points, spin-polarised, light settings) on 4 vCPUs (Intel Xeon), summing to 7.2 min.", "Our DFT code, r²SCAN single point (12 atoms, 432 k-points): 13 s on 16 vCPUs (Intel Xeon).", "Our DFT code, r²SCAN relaxation, 3 runs (12 atoms): from 22 s (432 k-points, 5 steps) to 76 s (160 k-points, spin-polarised, 11 steps) on 16 vCPUs, summing to 2.1 min.", "Our DFT code, r²SCAN single point with band energies (12 atoms, 200 k-points, bands at 175 k-points): 26 s on 16 vCPUs (Intel Xeon).", "Our DFT code, r²SCAN single point with density of states (12 atoms, 72 k-points, 576-point k-mesh for the density of states): 7 s on 16 vCPUs (AMD EPYC).", "Our DFT code, r²SCAN+SOC single point with density of states (12 atoms, 72 k-points, 576-point k-mesh for the density of states): 44 s on 16 vCPUs (Intel Xeon).", "Together these used 87 vCPU-minutes."]}}